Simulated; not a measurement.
{"formula": "Cs2Rb5O2Cl3", "space_group": "I4/mmm", "property": "band gap", "method": {"name": "HSE06, without phonons or spin–orbit coupling, but for the values that name the coupling", "program": "dft", "known_error": "In our tests on 150 semiconductors to which it gave 1 to 4 eV, HSE06 missed the measured gap by 0.3 eV on average, and was up to about 1 eV too narrow in ionic ones."}, "structure": {"cell": {"a": 5.377, "c": 27.59}, "sites": [["Cs", "4e", 0, 0, 0.1956], ["Rb", "2a", 0, 0, 0], ["Rb", "8g", 0, 0.5, 0.094], ["O", "4e", 0, 0, 0.0992], ["Cl", "2b", 0, 0, 0.5], ["Cl", "4e", 0, 0, 0.3276]], "relaxed_in": "r²SCAN+rVV10", "starting_structure": "a calculated one from the Alexandria database"}, "values": {"band_gap_eV": 1.99, "gap_type": "direct", "valence_top_at": "Γ", "conduction_bottom_at": "Γ", "least_direct_gap_eV": 1.99, "band_gap_with_spin_orbit_eV": 1.99}, "ground_state": {"method": "r²SCAN+rVV10", "program": "dft", "energy_above_hull_meV_per_atom": 36, "band_gap_eV": 1.09, "magnetic_order": "none"}, "notes_on_the_results": {"notes": ["Spin–orbit coupling doesn't change the gap in r²SCAN on this structure, and so is taken not to change HSE06's."]}, "run_times": {"this_property": ["HSE06 single point with band energies (12 atoms, 49 k-points, bands at 4 k-points): 14 s on 16 vCPUs (AMD EPYC).", "r²SCAN single point, 2 runs (12 atoms): 8 s (25 k-points) and 16 s (100 k-points) on 4 vCPUs (Intel Xeon).", "r²SCAN single point with band energies, 4 runs (12 atoms, 25 k-points): from 9 s (bands at 3 k-points) to 25 s (bands at 29 k-points) on 4 vCPUs (Intel Xeon), summing to 55 s.", "r²SCAN+SOC single point with band energies (12 atoms, 25 k-points, with a search for the band edges over many further k-points): 18 s on 16 vCPUs (Intel Xeon).", "Together these used 14 vCPU-minutes.", "Of these, the runs added for a study of the band edges with spin–orbit coupling (methods run: r²SCAN, r²SCAN+SOC) used 10 vCPU-minutes.", "A calculation may also rest on runs that weren't added for it."]}}